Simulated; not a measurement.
{"material": "amorphous SiO₂/largely crystalline HfO₂ with an oxide layer of 50% La and 50% Nb, at 10.9×10¹⁴ cations/cm²", "family": "thinner and thicker dipole layers between amorphous silica and largely crystalline hafnia", "design": {"dopant": "La", "codopant": "Nb", "share": 50, "cations": 12}, "added_cations_1e14_per_cm2": {"La": 5.44, "Nb": 5.44}, "method": "Learned potentials made this structure. NEP89 quenched the two films, and PET-MAD relaxed them, and then, with every mass set to 25 u, melted the middle of the stack at 5000 K, held it at 3200 K for 4.5 ps, cooled it to 1400 K in 9 ps and then to 100 K, and relaxed it. r²SCAN at 500 eV (PAW, Γ point, dipole correction) then relaxed it for up to 12 steps, towards 0.12 eV/Å. Atoms tagged 0 stayed where the potentials put them, and those tagged 2 moved as one body. The undoped stacks' and crystalline oxides' values were calculated beforehand in the DFT code, with the same PAW files. A threshold shift is the vacuum step of a blank, which is the same stack with a layer of HfO₂, less this stack's. The blank's layer has as many cations as this one. What HSE06 adds to the blank is taken from a blank with eight. No cell was tested for whether bonds still join the silica to the hafnia.", "check_against_measurements": "At this dose the method failed its check. With La, Al and Y, mean shifts from the blank were 0.37 V off, where predicting no shift gives 0.29, though the three came out in the measured order. From the stack with no layer, which wasn't the check's zero, they were 0.20 V off. The measured values were interpolated or scaled from other doses, and the other elements and quantities are unchecked at this one. Measured with La alone, in other stacks: −55 mV for each 10¹⁴/cm² (Suarez-Segovia et al., IEEE Electron Device Letters), and −0.35 V from a cap of unknown dose (Sato et al., VLSI Symposium 2008). No measured shift was compared for Nb.", "limits": "There is no silicon channel, gate metal or fixed charge, and the layer was put at the interface by hand. The potentials have no explicit long-range electrostatics. PET-MAD's energies favour large dipoles more than r²SCAN's do, so it probably exaggerates differences between layers. The slab's free faces can set its gap. The melt's height is fixed by an assumed volume for each oxide, which the added thickness mostly repeats.", "note": "This is one small glass. Its step scatters from glass to glass by 0.6 to 1.2 V, depending on the layer, so only the mean of many is a prediction. A state's shares are as the DFT code divides it among the atoms, and another division would give other shares.", "zero_of_the_shifts": "The blank only adds HfO₂ to HfO₂, which should shift nothing, yet its vacuum step lies 0.41 ± 0.05 V from that of the stack with no layer, for an unknown cause. So the zero of these shifts is unsure by about that much, and those from the blank were mostly more negative than the measured ones.", "threshold_shift_of_all_cells_V": {"mean": -0.447, "standard_error": 0.075, "cells": 128, "mean_from_the_stack_with_no_layer": -0.037}, "r2SCAN": {"vacuum_step_hafnia_less_silica_eV": -2.022, "slab_gap_eV": 3.204, "highest_filled_state_shares": {"Si": 0.07, "O": 0.93, "Hf": 0.0, "Nb": 0.0, "La": 0.0}, "lowest_empty_state_shares": {"Si": 0.0, "O": 0.35, "Hf": 0.06, "Nb": 0.53, "La": 0.05}, "threshold_shift_V": 0.297, "largest_force_left_eV_per_angstrom": 0.112, "dopants": {"La": {"effective_coordination_number": 5.97, "oxygen_bond_angstrom": 2.481, "share_of_its_oxygens_on_Si": 0.21, "share_of_its_oxygens_on_Hf": 0.56}, "Nb": {"effective_coordination_number": 4.55, "oxygen_bond_angstrom": 1.908, "share_of_its_oxygens_on_Si": 0.29, "share_of_its_oxygens_on_Hf": 0.36}}, "Si_O_Si_bridges": 41, "oxygens_on_one_Si": 13, "O_O_bonds": 0}, "structure_from_the_learned_potentials": {"cell_angstrom": [10.5, 10.5, 31.0], "elements": "Si Si O O O O Si Si O Si Si Si O O Si O O O O O Si Si Si O Si Si O O Si Si O Si O O O O O Si Si O O O O O O O O O O O Si O Si O O O Si O O O Si O O O O O O O O Si Si O O O O O O O O Hf Hf O Hf Hf O O Hf O O Hf Hf O O O Hf O O O O O O O Hf O O Hf Hf Hf Hf O O Hf Hf O O O Hf Hf O O O O O O Hf O O Hf Hf O O O O Hf O O Hf O O O Hf O Hf O O O O Nb O O Nb Nb O O O O O La Nb O La O La O Nb Nb La O O O O O O La O La O O O O", "tags": "010100010111011111010101011000001110111100011011101101011010000110011010122222112222222112211212121211111112222112212221112122121212211111221111111111111111111111111111111111111111", "positions_angstrom": [[0.085, 1.847, 6.157], [1.143, 8.288, 9.258], [5.733, 1.923, 8.82], [4.168, 5.593, 15.728], [9.48, 2.924, 5.526], [9.494, 8.159, 6.097], [8.336, 3.964, 6.153], [0.717, 4.946, 14.54], [6.788, 7.422, 5.867], [7.15, 5.179, 10.999], [6.394, 2.159, 10.326], [3.586, 2.705, 11.198], [6.843, 3.628, 5.578], [5.644, 5.746, 10.968], [4.69, 7.063, 11.054], [7.721, 5.046, 12.499], [5.161, 8.057, 12.237], [0.031, 6.092, 15.481], [8.656, 5.58, 6.048], [8.168, 2.481, 12.999], [0.212, 9.227, 6.448], [0.53, 4.758, 9.548], [4.4, 2.756, 8.425], [6.415, 9.319, 14.098], [8.275, 7.118, 6.529], [8.731, 7.595, 9.588], [10.348, 7.325, 9.698], [4.267, 8.167, 5.086], [3.259, 9.254, 5.836], [3.869, 7.798, 8.204], [1.657, 8.867, 5.725], [5.261, 3.991, 5.839], [7.879, 4.191, 14.91], [8.11, 6.345, 10.417], [1.161, 5.064, 10.97], [4.216, 2.88, 5.214], [1.552, 9.243, 10.475], [8.566, 0.225, 10.358], [5.387, 8.088, 13.855], [3.615, 3.338, 9.701], [1.594, 2.156, 5.608], [10.28, 0.24, 5.961], [2.362, 7.375, 8.632], [4.696, 7.837, 9.623], [2.647, 1.405, 11.166], [8.092, 7.309, 8.149], [8.577, 1.385, 9.181], [5.152, 2.252, 11.465], [7.085, 3.653, 10.359], [3.715, 9.208, 7.406], [8.486, 3.965, 13.412], [4.041, 8.43, 14.713], [5.203, 6.975, 5.765], [6.103, 4.488, 17.091], [8.313, 3.641, 7.733], [9.908, 0.27, 11.212], [9.365, 6.99, 16.192], [0.012, 2.103, 7.759], [0.912, 5.024, 8.105], [4.516, 6.73, 7.205], [3.172, 1.799, 5.885], [5.078, 5.465, 5.139], [3.427, 1.845, 7.496], [2.188, 9.684, 13.144], [9.89, 3.645, 9.859], [3.462, 0.288, 5.329], [4.916, 3.97, 7.451], [1.439, 3.739, 15.329], [8.321, 9.136, 9.983], [9.313, 2.744, 8.627], [2.34, 5.292, 12.054], [0.502, 9.185, 8.067], [0.65, 2.114, 17.572], [4.339, 4.216, 24.101], [1.862, 2.461, 25.859], [4.672, 5.966, 25.913], [9.921, 2.459, 25.914], [1.863, 5.963, 25.86], [7.727, 9.173, 19.634], [1.482, 4.016, 21.743], [3.229, 9.463, 24.386], [7.111, 9.464, 25.858], [5.816, 7.712, 25.488], [0.565, 4.208, 25.489], [4.339, 0.714, 24.102], [1.811, 7.714, 23.901], [0.564, 7.709, 25.488], [9.389, 0.98, 19.743], [5.837, 7.638, 21.014], [0.567, 0.709, 25.489], [8.48, 9.462, 24.386], [9.965, 7.628, 17.607], [2.928, 4.486, 20.354], [9.591, 0.71, 24.101], [2.073, 0.676, 21.774], [7.062, 7.709, 23.901], [3.087, 2.517, 22.212], [1.862, 9.461, 25.859], [9.983, 7.883, 20.444], [7.113, 5.964, 25.861], [0.727, 5.907, 21.706], [2.579, 7.485, 20.181], [7.3, 4.06, 21.666], [8.195, 5.832, 22.134], [3.205, 9.501, 22.245], [1.464, 7.795, 21.793], [4.246, 2.788, 20.285], [3.228, 5.965, 24.386], [5.814, 0.712, 25.489], [4.671, 9.462, 25.913], [7.109, 2.461, 25.858], [7.786, 4.858, 18.129], [6.217, 8.104, 18.754], [9.922, 5.96, 25.911], [1.811, 4.212, 23.903], [3.39, 0.566, 16.887], [8.478, 2.459, 24.387], [8.479, 5.96, 24.386], [4.669, 2.466, 25.914], [2.928, 8.403, 17.145], [5.817, 1.656, 20.846], [8.248, 9.529, 22.193], [9.589, 4.208, 24.102], [4.758, 6.588, 18.623], [3.229, 2.464, 24.386], [7.061, 0.711, 23.902], [0.539, 2.034, 21.939], [5.814, 4.213, 25.49], [9.726, 9.348, 18.732], [7.059, 4.214, 23.903], [0.548, 9.832, 21.804], [1.812, 0.714, 23.901], [9.59, 7.711, 24.099], [8.08, 7.613, 21.154], [4.943, 9.644, 19.237], [3.188, 6.246, 22.356], [3.024, 10.028, 18.462], [1.1, 9.814, 18.895], [4.34, 7.714, 24.1], [9.921, 9.46, 25.913], [9.46, 0.756, 21.722], [5.432, 4.505, 21.028], [4.232, 6.226, 20.728], [0.372, 3.72, 20.073], [8.902, 8.22, 15.267], [3.033, 1.027, 20.037], [6.059, 6.668, 14.311], [9.913, 2.733, 18.68], [7.134, 0.834, 11.002], [7.98, 3.775, 19.878], [7.686, 9.674, 15.664], [3.565, 6.636, 17.107], [3.137, 3.873, 12.211], [1.726, 5.681, 13.491], [8.333, 2.381, 22.28], [8.302, 2.671, 17.6], [4.654, 2.64, 18.397], [10.263, 1.706, 15.147], [2.904, 10.07, 14.959], [10.076, 4.214, 13.614], [6.619, 1.191, 18.217], [6.469, 8.6, 16.926], [5.66, 10.087, 21.741], [7.597, 6.534, 19.36], [1.295, 0.228, 11.868], [6.189, 5.005, 15.283], [3.519, 2.915, 16.171], [5.313, 3.529, 14.587], [3.771, 1.106, 14.407], [8.752, 10.262, 17.238], [8.015, 6.167, 16.559], [3.244, 6.481, 11.481], [0.749, 1.409, 13.147], [0.619, 6.014, 19.167], [9.78, 4.633, 17.964], [6.305, 1.327, 13.688], [8.482, 0.364, 14.506], [1.208, 10.397, 15.523], [6.407, 0.743, 16.062], [2.297, 5.505, 17.649]]}, "structure_after_r2SCAN": {"cell_angstrom": [10.5, 10.5, 31.0], "elements": "Si Si O O O O Si Si O Si Si Si O O Si O O O O O Si Si Si O Si Si O O Si Si O Si O O O O O Si Si O O O O O O O O O O O Si O Si O O O Si O O O Si O O O O O O O O Si Si O O O O O O O O Hf Hf O Hf Hf O O Hf O O Hf Hf O O O Hf O O O O O O O Hf O O Hf Hf Hf Hf O O Hf Hf O O O Hf Hf O O O O O O Hf O O Hf Hf O O O O Hf O O Hf O O O Hf O Hf O O O O Nb O O Nb Nb O O O O O La Nb O La O La O Nb Nb La O O O O O O La O La O O O O", "tags": "010100010111011111010101011000001110111100011011101101011010000110011010122222112222222112211212121211111112222112212221112122121212211111221111111111111111111111111111111111111111", "positions_angstrom": [[0.085, 1.847, 6.157], [1.132, 8.263, 9.24], [5.733, 1.923, 8.82], [4.093, 5.45, 15.761], [9.48, 2.924, 5.526], [9.494, 8.159, 6.097], [8.336, 3.964, 6.153], [0.735, 4.8, 14.616], [6.788, 7.422, 5.867], [7.171, 5.146, 11.002], [6.41, 2.148, 10.313], [3.62, 2.695, 11.193], [6.843, 3.628, 5.578], [5.657, 5.696, 11.007], [4.673, 6.993, 11.066], [7.799, 4.926, 12.468], [5.133, 7.984, 12.258], [-0.034, 5.837, 15.623], [8.656, 5.58, 6.048], [8.225, 2.367, 13.236], [0.212, 9.227, 6.448], [0.578, 4.679, 9.624], [4.4, 2.756, 8.425], [6.418, 9.148, 14.132], [8.275, 7.118, 6.529], [8.727, 7.583, 9.592], [10.342, 7.318, 9.692], [4.267, 8.167, 5.086], [3.259, 9.254, 5.836], [3.869, 7.798, 8.204], [1.657, 8.867, 5.725], [5.261, 3.991, 5.839], [7.914, 4.268, 14.934], [8.1, 6.342, 10.434], [1.117, 5.019, 11.077], [4.216, 2.88, 5.214], [1.568, 9.205, 10.46], [8.589, 0.223, 10.321], [5.348, 7.962, 13.874], [3.644, 3.359, 9.712], [1.594, 2.156, 5.608], [10.28, 0.24, 5.961], [2.362, 7.375, 8.632], [4.675, 7.783, 9.642], [2.693, 1.386, 11.114], [8.092, 7.309, 8.149], [8.553, 1.383, 9.144], [5.181, 2.235, 11.464], [7.108, 3.63, 10.343], [3.715, 9.208, 7.406], [8.512, 3.903, 13.472], [4.005, 8.346, 14.717], [5.203, 6.975, 5.765], [5.942, 4.278, 17.112], [8.313, 3.641, 7.733], [9.954, 0.304, 11.133], [9.259, 6.703, 16.318], [0.012, 2.103, 7.759], [1.042, 4.949, 8.21], [4.516, 6.73, 7.205], [3.172, 1.799, 5.885], [5.078, 5.465, 5.139], [3.427, 1.845, 7.496], [2.257, 9.65, 13.062], [9.889, 3.607, 9.883], [3.462, 0.288, 5.329], [4.916, 3.97, 7.451], [1.476, 3.576, 15.361], [8.325, 9.132, 9.985], [9.313, 2.744, 8.627], [2.329, 5.234, 12.131], [0.502, 9.185, 8.067], [0.3, 1.798, 17.519], [4.172, 3.877, 24.169], [1.695, 2.122, 25.927], [4.504, 5.626, 25.981], [9.754, 2.119, 25.982], [1.695, 5.624, 25.928], [7.624, 8.882, 19.692], [1.365, 3.66, 21.785], [3.061, 9.123, 24.454], [6.944, 9.125, 25.926], [5.649, 7.372, 25.556], [0.398, 3.869, 25.557], [4.172, 0.374, 24.17], [1.644, 7.374, 23.968], [0.397, 7.37, 25.555], [9.276, 0.65, 19.839], [5.715, 7.36, 21.077], [0.4, 0.37, 25.557], [8.312, 9.122, 24.454], [9.873, 7.355, 17.711], [2.827, 4.169, 20.435], [9.424, 0.371, 24.169], [1.941, 0.339, 21.814], [6.894, 7.37, 23.968], [2.959, 2.173, 22.278], [1.695, 9.122, 25.927], [9.886, 7.54, 20.536], [6.946, 5.625, 25.928], [0.595, 5.532, 21.74], [2.42, 7.116, 20.235], [7.166, 3.733, 21.754], [8.026, 5.53, 22.255], [3.056, 9.172, 22.314], [1.3, 7.446, 21.834], [4.146, 2.482, 20.333], [3.06, 5.626, 24.454], [5.647, 0.373, 25.556], [4.503, 9.123, 25.981], [6.942, 2.122, 25.926], [7.607, 4.541, 18.254], [6.152, 7.813, 18.781], [9.755, 5.62, 25.979], [1.644, 3.873, 23.971], [3.465, 0.286, 16.922], [8.311, 2.12, 24.455], [8.311, 5.621, 24.454], [4.501, 2.126, 25.982], [2.801, 8.065, 17.267], [5.734, 1.384, 20.893], [8.1, 9.201, 22.264], [9.422, 3.869, 24.17], [4.683, 6.307, 18.7], [3.061, 2.125, 24.454], [6.894, 0.372, 23.97], [0.408, 1.702, 22.007], [5.646, 3.874, 25.558], [9.629, 9.084, 18.818], [6.891, 3.874, 23.971], [0.408, 9.51, 21.859], [1.644, 0.375, 23.969], [9.422, 7.372, 24.167], [7.95, 7.281, 21.232], [4.81, 9.314, 19.301], [3.068, 5.92, 22.423], [2.927, 9.74, 18.463], [1.01, 9.564, 18.962], [4.173, 7.375, 24.167], [9.754, 9.12, 25.981], [9.322, 0.428, 21.81], [5.338, 4.209, 21.038], [4.111, 5.921, 20.795], [0.342, 3.317, 20.049], [8.799, 7.888, 15.333], [2.969, 0.696, 20.105], [5.976, 6.532, 14.33], [9.699, 2.408, 18.759], [7.172, 0.839, 11.007], [8.065, 3.659, 20.08], [7.752, 9.473, 15.643], [3.444, 6.32, 17.229], [3.14, 3.818, 12.244], [1.728, 5.6, 13.589], [8.192, 2.045, 22.361], [7.939, 2.408, 17.914], [4.54, 2.368, 18.448], [10.241, 1.603, 15.051], [2.921, 9.994, 14.872], [10.113, 4.088, 13.658], [6.34, 0.712, 18.131], [6.408, 8.612, 17.057], [5.506, 9.782, 21.754], [7.474, 6.253, 19.461], [1.348, 0.204, 11.79], [6.161, 4.896, 15.337], [3.583, 2.774, 16.186], [5.399, 3.403, 14.576], [3.834, 1.043, 14.418], [8.737, 9.986, 17.27], [7.86, 5.968, 16.754], [3.234, 6.406, 11.521], [0.818, 1.35, 13.107], [0.481, 5.635, 19.215], [9.578, 4.298, 17.983], [6.316, 1.152, 13.654], [8.612, 0.041, 14.448], [1.249, 10.301, 15.48], [6.518, 0.632, 15.933], [2.23, 5.107, 17.742]]}, "run_times": ["melt and quench of 2 cells with the learned potential PET-MAD, 64 runs (180 atoms): 2,250 to 5,180 s each on 4 vCPUs (AMD EPYC, Intel Xeon).", "r²SCAN relaxation, 128 runs (180 atoms): 137 to 967 s each on 16 vCPUs (AMD EPYC, Intel Xeon).", "HSE06 single point, 4 runs (180 atoms): 591 to 1,078 s each on 16 vCPUs (AMD EPYC, Intel Xeon)."]}